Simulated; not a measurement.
{"material": "amorphous Si₃₅Ge₃₁Se₃₄", "family": "infrared chalcogenide glasses", "design": {"base": "Se", "second": "Ge", "second_percent": 31, "third": "Si", "third_percent": 35, "fourth": null, "fourth_percent": 0}, "nominal_atomic_percent": {"Ge": 31.0, "Se": 34.0, "Si": 35.0}, "method": "One cell of this glass, which learned potentials quenched from the melt and DFT then relaxed. One cell's values scatter about the glass's. The melts were cooled under a load, which was chosen to bring six trial glasses near their measured densities. So fast a quench leaves more disorder than a real glass has, and the composition may really crystallise or unmix. VASP then calculated the cells in r²SCAN+rVV10 at one k-point, without spin. A cell counts as relaxed if no force is over 0.15 eV/Å. A learned potential proposes how the ions follow a strain or a field, and directions in which it slides are pinned. That can leave one cell's modulus a fifth too high. The moduli are Voigt's averages, an upper bound. Neighbours are counted within 0.4 Å of the sum of their covalent radii but not across four-membered rings, and their means are over the atoms. The mean bond length averages each kind of bond's median. The formation energy is from the elements' crystals and molecules, whose runs had their own cutoff and k-meshes, with no correction. The electrons' responses are plain r²SCAN's. The spectrum is of independent electrons on a finer mesh, with the empty bands raised by HSE06's shift. Tauc's line is fitted where α is 100,000 to 400,000 per cm. The index is at 1550 nm, from that spectrum alone. The index leaves out the defects' absorption, below the Tauc gap or under 0.25 eV in r²SCAN. A nearly gapless cell's index can be a fifth from the others'.", "check_against_measurements": {"summary": "Against measurements on chalcogenide films and glasses, this method's mean error, and its root-mean-square error in a change, were: density 3% low and 4% (32 cases, and 1 with no value); Young's modulus 14% low and 20% (32 cases); index 7% high and 11% (18 cases); dielectric constant κ 4% high and 24% (8 cases, and 2 with no value); Tauc gap 22% low and 29% (27 cases). Over amorphous materials of all sorts, they were 1% high and 2% for 50 bond lengths, and 1% high and 13% for 53 coordination numbers. Between like materials the Tauc gap did no better than predicting no change. There were too few cases to judge dielectric constant κ. No formation energy or thermal conductivity was compared.", "properties": {"density": {"bar": "met", "least_change_taken_as_resolved": "10%"}, "Young's modulus": {"bar": "missed, with an error in a change of 20%, against a bar of 13% and 44% for predicting no change", "least_change_taken_as_resolved": "22%"}, "refractive index": {"bar": "missed, with an error in a change of 11%, against a bar of 3.5% and 22% for predicting no change", "least_change_taken_as_resolved": "13%"}, "mean bond length": {"bar": "missed, with an error in a change of 2.7% among films, against a bar of 2% and 22% for predicting no change", "least_change_taken_as_resolved": "4%"}, "mean coordination number": {"bar": "missed, with an error in a change of 13% (15% among films), against a bar of 10% and 69% for predicting no change", "least_change_taken_as_resolved": "17%"}}, "failed": {"Tauc gap, between like materials": "an error in a change of 29%, against a bar of 9% and 24% for predicting no change"}}, "atoms_in_the_cell": {"Ge": 31, "Se": 34, "Si": 35}, "density_g_per_cm3": 3.961, "youngs_modulus_gpa": 52.312, "mean_coordination": 3.3, "mean_bond_length_angstrom": 2.389, "formation_energy_ev_per_atom": -0.068, "static_dielectric_constant": 12.609, "refractive_index": 3.314, "tauc_gap_ev": 0.994, "bulk_modulus_gpa": 32.893, "shear_modulus_gpa": 21.18, "electronic_dielectric_constant": 9.878, "hse06_gap_between_levels_at_gamma_ev": 1.172, "failures": [], "structure_from_the_learned_potential": {"cubic_cell_side_angstrom": 13.62, "positions_angstrom": {"Ge": [[8.256, 10.675, 5.01], [2.782, 10.396, 7.821], [9.484, 2.151, 5.714], [8.916, 2.112, 9.78], [7.424, 5.981, 12.786], [7.743, 10.779, 0.523], [5.308, 6.593, 0.592], [7.613, 1.17, 2.697], [6.343, 7.799, 2.528], [8.06, 1.305, 11.962], [6.974, 5.856, 4.141], [7.776, 5.587, 10.222], [5.205, 2.563, 7.67], [3.558, 7.732, 12.887], [2.255, 11.899, 3.386], [2.683, 1.956, 3.684], [5.784, 10.664, 4.936], [9.83, 4.413, 9.448], [4.454, 13.386, 11.882], [8.777, 0.532, 7.81], [6.707, 3.441, 9.489], [4.586, 5.353, 4.015], [0.741, 11.607, 5.354], [0.685, 8.798, 10.787], [4.771, 0.126, 7.711], [6.628, 9.537, 10.478], [4.7, 1.295, 0.237], [1.385, 9.312, 6.034], [0.136, 1.246, 3.615], [8.385, 7.919, 9.93], [12.229, 7.348, 11.081]], "Se": [[13.388, 10.917, 10.082], [12.936, 2.785, 1.895], [1.865, 6.221, 1.947], [6.246, 2.714, 5.523], [12.689, 0.22, 12.133], [13.47, 4.796, 8.187], [12.161, 3.804, 11.767], [2.79, 9.633, 2.846], [1.211, 9.029, 13.235], [5.057, 3.453, 11.229], [2.348, 5.923, 11.807], [12.92, 5.397, 4.669], [8.957, 12.792, 3.713], [13.137, 8.717, 3.156], [10.008, 7.346, 4.668], [9.222, 0.805, 0.636], [5.484, 13.106, 5.363], [9.619, 8.514, 7.951], [11.46, 11.369, 1.146], [3.224, 6.969, 5.13], [3.759, 6.895, 8.851], [12.813, 8.587, 6.957], [3.177, 3.705, 7.2], [1.088, 13.562, 6.787], [1.688, 2.201, 10.243], [7.5, 4.086, 0.697], [10.96, 6.078, 1.002], [6.762, 6.61, 6.507], [12.085, 2.051, 5.905], [1.141, 12.686, 1.411], [12.058, 12.007, 4.815], [10.259, 12.269, 8.055], [10.107, 10.731, 11.329], [9.762, 4.545, 6.944]], "Si": [[2.659, 12.753, 8.238], [5.603, 13.537, 1.924], [12.262, 7.599, 4.996], [6.765, 13.018, 8.746], [4.112, 11.246, 12.869], [6.684, 10.704, 8.393], [12.021, 5.252, 9.845], [1.066, 5.335, 0.026], [11.601, 10.416, 3.243], [0.771, 12.386, 11.507], [12.045, 4.259, 6.442], [1.085, 3.041, 0.47], [7.856, 11.071, 11.802], [3.859, 5.027, 1.776], [5.558, 11.353, 1.131], [0.312, 2.136, 12.062], [9.317, 7.371, 13.579], [9.365, 12.244, 1.439], [3.195, 2.755, 1.438], [4.975, 9.836, 7.01], [3.974, 13.568, 3.588], [10.08, 8.419, 11.578], [8.81, 10.594, 7.424], [4.384, 9.41, 11.368], [9.56, 9.284, 3.555], [1.827, 11.305, 13.322], [6.786, 13.105, 11.106], [6.369, 2.677, 12.915], [2.472, 0.025, 10.441], [5.056, 9.835, 2.812], [8.349, 8.746, 1.597], [4.02, 3.367, 5.097], [4.713, 7.511, 6.789], [2.905, 8.888, 9.637], [12.519, 5.9, 13.001]]}}, "structure_relaxed_by_dft": {"cubic_cell_side_angstrom": 13.539, "positions_angstrom": {"Ge": [[8.194, 10.588, 5.077], [2.734, 10.267, 7.738], [9.411, 2.163, 5.509], [8.548, 2.145, 9.534], [7.396, 5.974, 12.708], [7.77, 10.891, 0.598], [5.322, 6.534, 0.59], [7.446, 1.148, 3.06], [6.376, 7.71, 2.533], [8.571, 1.304, 11.877], [7.026, 5.718, 4.09], [7.695, 5.57, 10.144], [4.84, 2.657, 7.69], [3.552, 7.709, 12.834], [2.2, 11.768, 3.372], [2.619, 1.912, 3.508], [5.734, 10.588, 4.923], [9.672, 4.313, 9.225], [4.56, 13.356, 11.759], [8.596, 0.611, 7.562], [6.424, 3.56, 9.394], [4.62, 5.274, 3.948], [0.727, 11.474, 5.384], [0.702, 8.688, 10.695], [4.648, 0.177, 7.71], [6.604, 9.554, 10.487], [4.888, 1.275, 0.221], [1.38, 9.134, 5.939], [0.084, 1.215, 3.528], [8.277, 7.9, 9.874], [12.115, 7.289, 10.961]], "Se": [[13.401, 10.84, 9.953], [12.858, 2.712, 1.746], [1.851, 6.127, 1.914], [6.107, 2.699, 5.65], [12.574, 0.206, 11.989], [13.353, 4.816, 8.147], [11.979, 3.746, 11.685], [2.762, 9.513, 2.772], [1.243, 8.964, 13.146], [5.064, 3.374, 11.328], [2.396, 5.885, 11.695], [12.92, 5.321, 4.6], [8.917, 12.709, 4.014], [13.052, 8.645, 3.11], [9.942, 7.204, 4.546], [9.3, 1.067, 1.369], [5.387, 13.058, 5.349], [9.575, 8.5, 7.936], [11.33, 11.355, 1.232], [3.315, 6.965, 5.058], [3.835, 6.767, 8.831], [12.695, 8.5, 6.906], [2.78, 3.607, 6.924], [0.985, 13.432, 6.842], [1.635, 2.178, 10.049], [7.491, 4.125, 0.739], [10.883, 6.036, 0.988], [6.796, 6.504, 6.48], [12.015, 2.012, 5.859], [1.111, 12.603, 1.369], [11.96, 11.879, 4.905], [10.153, 12.328, 8.059], [10.114, 10.705, 11.283], [9.712, 4.595, 6.744]], "Si": [[2.608, 12.62, 8.224], [5.597, 13.384, 1.975], [12.181, 7.501, 4.946], [6.687, 12.995, 8.645], [4.128, 11.211, 12.747], [6.614, 10.68, 8.375], [11.827, 5.173, 9.75], [1.088, 5.273, 13.494], [11.525, 10.351, 3.282], [0.772, 12.326, 11.428], [11.989, 4.225, 6.367], [1.112, 2.977, 0.352], [7.873, 11.139, 11.776], [3.858, 4.962, 1.709], [5.509, 11.235, 1.12], [0.283, 2.118, 11.882], [9.274, 7.388, 13.518], [9.306, 12.371, 1.709], [3.243, 2.699, 1.285], [4.954, 9.746, 6.996], [3.898, 13.424, 3.55], [10.001, 8.411, 11.495], [8.767, 10.588, 7.451], [4.351, 9.362, 11.3], [9.503, 9.22, 3.589], [1.855, 11.252, 13.224], [6.938, 13.226, 10.998], [6.665, 2.551, 12.774], [2.495, 0.043, 10.395], [5.027, 9.716, 2.795], [8.325, 8.782, 1.604], [3.916, 3.289, 4.977], [4.76, 7.427, 6.77], [2.919, 8.762, 9.554], [12.43, 5.84, 12.887]]}}, "run_times": ["melt and quench on a learned NEP in LAMMPS, and an anneal on PET-MAD-S 1.6, 6 runs (100 atoms): 924 to 1,004 s each on 4 vCPUs (Intel Xeon).", "r²SCAN+rVV10 relaxation in VASP, 6 runs (100 atoms): 297 to 958 s each on 16 vCPUs (AMD EPYC, Intel Xeon).", "r²SCAN response to a field in VASP, 3 runs (100 atoms): 1,012 to 1,735 s each on 16 vCPUs (AMD EPYC, Intel Xeon).", "r²SCAN+rVV10 force constants in VASP, 3 runs (100 atoms): 382 to 857 s each on 16 vCPUs (AMD EPYC, Intel Xeon).", "r²SCAN+rVV10 elastic constants in VASP, 6 runs (100 atoms): 607 to 812 s each on 16 vCPUs (AMD EPYC, Intel Xeon).", "HSE06 levels in VASP, 4 runs (100 atoms): 109 to 154 s each on 16 vCPUs (AMD EPYC, Intel Xeon).", "r²SCAN optical spectrum in VASP, 4 runs (100 atoms): 323 to 518 s each on 16 vCPUs (AMD EPYC, Intel Xeon).", "r²SCAN response to a field in VASP, with no result: 64 s on 16 vCPUs (Intel Xeon)."]}